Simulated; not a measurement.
{"formula": "Cu2Zn7Ga2", "space_group": "C2/m", "property": "optical response and colour of a metal", "method": {"name": "r²SCAN", "program": "dft", "known_error": "In our tests on 21 metals, its reflectance near 633 nm missed the measured one by 4 percentage points in the median, but by 19 to 28 in copper, TiN and AuAl₂, and in an earlier test by 38 in VN."}, "notes": ["The spectrum is that of independent particles, without local fields or spin–orbit coupling. The free electrons' damping isn't calculated, but taken as 0.1 eV. The transitions between bands are smeared by 0.1 eV, and their lifetimes, which would smooth peaks and dips, are left out.", "A reflectance is a flat surface's at normal incidence, and the colour is that of its mirror reflection in daylight. They and ε are means over polarisations. The film is free-standing and has that mean ε, and the sunlight is AM1.5G. The sphere is far smaller than the wavelength, and a value for a range is a mean over photon energy. The dip is the lowest clear local minimum from 390 to 750 nm, and its place is only rough.", "The lowest plasmon is taken as the first energy at which ε₁ rises through zero with an ε₂ under 2, or under 5 if that zero is sharp. The strongest peak of energy loss can lie far higher. Over 8 eV ε₁ often grazes zero, so the plasmon can be many eV wide, and another zero could have counted. Its energy hasn't been tested against measurement."], "values": {"unscreened_plasma_energy_of_free_electrons_eV": 7.07, "least_unscreened_plasma_energy_over_polarisations_eV": 6.22, "polarisation_of_plasmon_and_onset": "in the direction in which the crystal conducts best", "lowest_plasmon_eV": 13.28, "interband_onset_eV": null, "reflectance_percent": {"450 nm": 80, "550 nm": 79, "633 nm": 77, "650 nm": 76}, "permittivity_at_633_nm": {"ε1": -25, "ε2": 34}, "dip_in_reflectance": {"wavelength_nm": 670, "reflectance_percent": 76}, "interband_ε2": {"0.5 eV": 148, "0.75 eV": 111, "1 eV": 69, "1.25 eV": 49, "1.5 eV": 39, "2 eV": 33, "3 eV": 11, "5 eV": 3.5}, "plasmonic_quality_−ε1/ε2_at_633_nm": 0.74, "colour_CIELAB": {"L*": 91, "a*": -1, "b*": -2, "C*": 2}, "sunlight_absorbed_by_an_opaque_piece_percent": 20, "daylight_through_a_10_nm_film_percent": 10, "width_of_hyperbolic_range_eV": 0.0, "absorption_of_a_small_sphere_in_water_um2_per_um3": {"400 to 700 nm": 6.3, "700 to 1350 nm": 2.1}, "mean_interband_ε2_from_800_to_2500_nm": 79}, "structure": {"cell": {"a": 6.5, "b": 7.629, "c": 6.494, "beta": 102.17}, "sites": [["Cu", "4i", 0.3874, 0, 0.1546], ["Zn", "2a", 0, 0, 0], ["Zn", "4i", 0.1308, 0, 0.3916], ["Zn", "8j", 0.2201, 0.3153, 0.1796], ["Ga", "4h", 0, 0.3158, 0.5]], "relaxed_in": "r²SCAN", "starting_structure": "a calculated one from the Alexandria database"}, "ground_state": {"method": "r²SCAN", "program": "dft", "energy_above_hull_meV_per_atom": 72, "magnetic_order": "none"}, "notes_on_the_results": {"notes": ["The free electrons' plasma energy is 7.07 eV (7.8 along b, 7.1 at 36° from c and 6.2 at 24° from a). The plasmon is given for light polarised in the direction in which the crystal conducts best. With the transitions between bands, the lowest plasmon lies at 13.28 eV, where that polarisation's ε₁ rises through zero and ε₂, with the free electrons' part, is 0.69.", "For light polarised in the direction in which the crystal conducts best, the ε₂ of the transitions between bands is already over 1 at 0.3 eV, the lowest energy that is looked at, so no onset is given. A clear window, in which it stays under 1 just above the plasmon, is looked for only where the plasmon lies under 5 eV.", "At 633 nm, by axis, ε is −35 + 28i along b, −26 + 35i perpendicular to the bc plane and −15 + 39i along c. Depending on the polarisation, the reflectance runs from 71 to 82%, a contrast of 11 points.", "The absorption of a small sphere of it in water has no strong, clear peak between 0.5 and 5 eV, but rises to 85 μm² per μm³ by 5 eV. The sphere's plasmon needs ε₁ near −3.5 and a small ε₂."]}, "run_times": {"this_property": ["r²SCAN single point with independent-particle optics (11 atoms, 384 k-points, 192-point k-mesh for the optics, 125 bands, k·p interpolation between the k-points): 36 s on 16 vCPUs (AMD EPYC)."]}}